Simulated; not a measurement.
{"formula": "Hg2GeSiAs4", "space_group": "I-4", "property": "surface energy and work function", "of": {"face": "(1 1 0)", "termination": "half a plane of HgGe, with As at 0.16 Å beneath it as cut"}, "method": {"name": "r²SCAN+rVV10 on a slab", "program": "dft", "known_error": "In our r²SCAN tests, work functions were 0.2 eV too low on average and up to 0.7 (37 faces of 16 crystals), and five elements' mean surface energies within 21% of measurement; compounds' are untested."}, "notes": ["The surface stress is rough: in our test on one face of a metal, it went from 0.8 to 1.9 N/m with the mesh and the thickness.", "The cut leaves half of one plane on each side, and a face that ends in a whole plane can have very different values.", "The cut breaks 8.6 Hg–As (2.63 to 2.64 Å) and 4.3 Ge–As (2.44 Å) bonds per nm², for the two new faces together.", "The slab is bare and stoichiometric. A learned potential (PET-OMat) chose its cut and starting positions, from which r²SCAN+rVV10 relaxed it, with its middle held. A reconstruction may have been missed, and no other thickness was tried.", "The values leave out spin–orbit coupling."], "caution": "Some of these results are doubtful; see the notes after them.", "values": {"surface_energy_J_per_m2": 0.79, "work_function_eV": null, "tensile_surface_stress_averaged_over_directions_N_per_m": 0.7, "outer_atoms_move_out_from_slab_middle_A": {"Ge": -1.01, "Hg": -0.85}}, "structure": {"cell": {"a": 5.916, "c": 11.156}, "sites": [["Hg", "2a", 0, 0, 0], ["Hg", "2c", 0, 0.5, 0.25], ["Ge", "2b", 0, 0, 0.5], ["Si", "2d", 0, 0.5, 0.75], ["As", "8g", 0.2171, 0.2558, 0.6277]], "relaxed_in": "r²SCAN+rVV10", "starting_structure": "a calculated one from the Open Quantum Materials Database", "slab": {"atoms": 48, "thickness_A": 12.5, "surface_cell": {"a": 8.37, "b": 11.16, "gamma": 90.0}}}, "ground_state": {"method": "r²SCAN+rVV10", "program": "dft", "energy_above_hull_meV_per_atom": 47, "magnetic_order": "none"}, "notes_on_the_results": {"notes": ["The crystal has next to no gap, but the slab has one of 0.56 eV, and its Fermi level is taken at the middle of that. So its levels are unreliable, and aren't given as values.", "Relaxing forms new As–As bonds of 2.53 Å.", "It moves Ge atoms by up to 1.5 Å, so the values are of a face that has rearranged, and may no longer end as it was cut.", "Another cut of this face gives 0.65 J/m², as the mean of its two sides.", "Another cut of this face gives 0.79 J/m², as the mean of its two sides.", "The remaining notes are on the crystal's structure and ground state.", "The ground state's bands, in r²SCAN+rVV10, touch or overlap only slightly, and that functional can close a real gap."]}, "run_times": {"this_property": ["The learned potential PET-OMat, first guess at the structure, which DFT may not use (8 atoms): 14 s on 4 vCPUs (AMD EPYC).", "The learned potential PET-OMat, screening and relaxations of candidate slabs, 3 runs (at most 128 atoms): from 1.7 min (1 face) to 8.3 min (14 faces) on 16 vCPUs (AMD EPYC), summing to 12 min.", "r²SCAN+rVV10 relaxation in a fixed cell, 8 runs (cell with vacuum): from 64 s (24 atoms, 42 k-points, 8 steps) to 6.6 min (48 atoms, 25 k-points, 15 steps) on 16 vCPUs (AMD EPYC), summing to 26 min.", "r²SCAN+rVV10 single point, 14 runs: from 28 s (8 atoms, 1,024 k-points) to 3.7 min (48 atoms, 50 k-points, cell with vacuum) on 16 vCPUs (AMD EPYC), summing to 21 min.", "r²SCAN+rVV10 single point with band energies, 5 runs (cell with vacuum): from 83 s (24 atoms, 64 k-points, bands at 20 k-points) to 3.6 min (48 atoms, 49 k-points, bands at 20 k-points) on 16 vCPUs (AMD EPYC), summing to 13 min.", "Together these used 19 vCPU-hours.", "These runs were for 8 cuts of its faces together."]}}